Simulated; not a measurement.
{"formula": "AgNb3O8", "space_group": "Ibam", "property": "point defect", "of": {"defect": "O vacancy", "site": ["O", "8j", 0.1094, 0.5746, 0]}, "method": {"name": "r²SCAN supercell at one k-point, searched from several starting structures in PBEsol, relaxed in VASP, given its energies by single points in our DFT code, corrected for its size, and set against HSE06's band edges", "program": "VASP 6.6.1 for the supercells' structures, with our DFT code for their energies, our DFT code for the band edges and the permittivity, and pydefect 0.10.1 for the correction", "known_error": "Seven anion vacancies' levels were 0.6 eV from measured ones on average; formation energies were 0.5 eV off for Schottky and Frenkel pairs, nearly all in halides, and a like calculation of neutral oxygen vacancies was 0.8 eV off. All those tests but the oxygen vacancies' had VASP's energies for the supercells, and not our DFT code's. The cells weren't relaxed again in our DFT code, which would usually change the energies only slightly."}, "notes": ["In such a compound of Nb, HSE06's gap may be too wide as well as too narrow, and the levels' depths err with it. The edges' error also passes into the formation energies of charged states, and of those with a shallow or localised carrier.", "The remaining notes are on the crystal's structure and ground state.", "The measured crystal that matches it was made under high pressure, and may be only metastable at normal pressure.", "A real form can lie above another if it is made at high pressure or temperature. DFT can also misrank two forms, as r²SCAN puts rutile above anatase, and hcp Co above bcc.", "r²SCAN puts Cu's and Ag's filled d levels too high, so such a compound's gap is typically 0.8 to 1.5 eV too narrow, and can close."], "caution": "Some of these results are doubtful; see the notes after them.", "values": {"host_band_gap_eV": 3.04, "stable_charges": null, "transition_levels": [{"charges": "+2/+1", "above_valence_band_eV": null, "below_conduction_band_eV": null}, {"charges": "+1/0", "above_valence_band_eV": null, "below_conduction_band_eV": null}], "formation_energy_with_fermi_level_at_valence_band_top_eV": {"+2": -1.82, "+1": null, "0": 3.19}, "formation_energy_with_fermi_level_in_mid_gap_eV": null, "growth_for_these_energies": {"chemical_potentials_from_elements_at_0_K_eV": {"O": -0.73}, "in_equilibrium_with": ["the phases into which the crystal would decompose, in its place", "elemental Ag", "solid Nb₂O₅ from the Materials Project"]}, "unpaired_electrons": {"+2": 0, "+1": 1, "0": 0}}, "structure": {"cell": {"a": 7.399, "b": 10.355, "c": 7.049}, "sites": [["Ag", "4a", 0, 0, 0.25], ["Nb", "4b", 0.5, 0, 0.25], ["Nb", "8j", 0.245, 0.2338, 0], ["O", "8j", 0.0125, 0.1682, 0], ["O", "8j", 0.1094, 0.5746, 0], ["O", "16k", 0.1925, 0.3581, 0.1994]], "relaxed_in": "r²SCAN", "starting_structure": "a measured one from the Crystallography Open Database"}, "ground_state": {"method": "r²SCAN", "program": "our DFT code", "energy_above_hull_meV_per_atom": 9, "magnetic_order": "none"}, "notes_on_the_results": {"notes": ["Charges from +2 to 0 were calculated, in a supercell of 96 atoms whose images lie 10.2 Å apart. There, at one k-point, VASP relaxed eight defect structures with PBEsol, and then, with r²SCAN, the best at each charge that the defect held. A relaxation stops, often at its first step in the second functional, once it is predicted to gain under 4 meV more in the first or 8 meV in the second, and that gain is counted. One that runs out of steps may have up to 50 meV left. The size correction (after Kumagai and Oba) uses a static permittivity of 24 to 75 by axis. Of three sites it is on the one that is lowest at a charge of +2, by 0.02 and 0.40 eV in PBEsol. Its other charges were started only there, and on another site its levels may differ.", "Aligned by the mean electrostatic potential, HSE06's valence-band top lies 0.84 eV below r²SCAN's, and its conduction-band bottom 0.37 eV above r²SCAN's, whose gap is 1.83 eV with the supercell's settings. Unless it is said below, a deep level stays put while those edges move, so its depth changes by that edge's shift.", "The formation energies and levels are from single points in our DFT code with r²SCAN, at the same k-point, on the structures that VASP relaxed: the perfect cell's and the defect's at charges of +2, +1 and 0, and also as the trapped electron distorts it. The elements' energies are our DFT code's too, as the chemical potentials are. The structures, the spins, the orbitals that decide which states count and the relaxation that follows a capture are VASP's. So are r²SCAN's own gap and band edges above.", "The charges' crossing (+2/0) lies 2.50 eV above the valence-band top.", "At a charge of +2, its 3 nearest Nb (at first 1.97 to 2.09 Å away) move about 0.1 Å outwards, and its 3 nearest O (at first 2.24 to 2.31 Å away) move by 0.2 to 0.5 Å inwards. At a charge of 0, its 3 nearest Nb (at first 1.97 to 2.09 Å away) move about 0.05 Å inwards, and its 3 nearest O (at first 2.24 to 2.31 Å away) move about 0.15 Å inwards. At a charge of +1 the defect has the localised electron. 48% of its orbital is on one Nb, with 22% in all on two more Nb nearby. The first Nb's 6 bonds to O, of 1.86 to 2.25 Å, change by between −0.03 and +0.08 Å.", "By these energies the crystal can't form from O₂ at 1000 K and 1 bar (−1.10 eV for O), so, of the growths that its competing phases allow, the one that needs the least of that gas is taken, whether or not it is the best. These energies put the crystal 8 meV per atom above its competing phases, which is within the functional's error, so the chemical potentials are those at which those phases coexist.", "No figures are given for its capture of a hole at a charge of +1, since they aren't settled.", "No run was made at a negative charge, since the search stops where PBEsol shows no level of the defect's own for more electrons, so such a state isn't ruled out.", "At a charge of +1 the electron is loosely trapped. In our tests such ones came out up to 1.1 eV deeper than in HSE06, so that charge's energy and levels aren't settled. That charge may be the lowest in mid-gap, so the energy there isn't settled.", "These numbers aren't settled, and are only for information. The charges that came out stable are +2, +1 and 0. With the Fermi level at the valence-band top, the formation energy came out at 0.59 eV at a charge of +1. A localised carrier's energy is from an orbital of the distorted cell without it, and moves with its band edge from r²SCAN to HSE06. Counted from the valence-band top, the runs put the level (+2/+1) at 2.40 eV and the level (+1/0) at 2.60 eV. In mid-gap the formation energy came out at 1.22 eV.", "With the Fermi level less than 0.91 eV above the valence-band top its energy is below zero, so it would form until it had pushed the Fermi level back.", "The remaining notes are on the crystal's structure and ground state.", "The crystal lies 9 meV per atom above another structure of this formula, one built by analogy with a form of AgTa₃O₈, in space group P2_1/c."]}, "run_times": {"this_property": ["Our DFT code, r²SCAN single point, 6 runs: from 9 s (24 atoms, 45 k-points) to 7.9 min (95 atoms, 1 k-point, spin-polarised, charged cell) on 4 vCPUs (Intel Xeon), summing to 15 min.", "Our DFT code, HSE06 single point with band energies (24 atoms, 45 k-points, bands at 2 k-points): 2.2 min on 16 vCPUs (Intel Xeon).", "Our DFT code, r²SCAN single point with band energies, 2 runs (24 atoms, 4×4×4 k-mesh): 19 s (bands at 4 k-points) and 42 s (bands at 14 k-points) on 4 vCPUs (Intel Xeon).", "Our DFT code, r²SCAN DFPT Γ-point phonons, permittivity and Born charges with their ground state (24 atoms, 72 k-points, 192-point k-mesh for the field's response in a reduced basis): 39 min on 16 vCPUs (Intel Xeon).", "pydefect, finite-size charge corrections, 15 runs: 2 to 5 s each on 4 vCPUs, summing to 42 s.", "Its runs, timed or not, include those on the perfect crystal, and any on an element, but not those behind its hull of competing phases."]}}